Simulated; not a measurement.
{"formula": "Ti6Si2B", "space_group": "P-62m", "property": "plasma frequency and Fermi velocity", "method": {"name": "r²SCAN", "program": "The DFT code and BoltzTraP2 26.3.1", "known_error": "In our tests on 28 metals, its plasma frequencies missed the measured ones by 13% in the median and were mostly too high, most of all in the magnets Fe and FeSn, at 1.7 and 2.6 times the measured."}, "notes": ["BoltzTraP2 interpolated the bands from 154 irreducible k-points. The sums over the Fermi surface are at 300 K, without spin–orbit coupling. The plasma frequency is Drude's, unscreened. All electrons are taken to have one mean free path λ, which isn't calculated. Correlations that make electrons heavier are left out."], "values": {"plasma_frequency_eV": 2.99, "rms_fermi_velocity_1e5_m_per_s": 3.18, "resistivity_times_mean_free_path_1e-16_ohm_m2": 17.6, "lowest_plasma_frequency_eV": 1.86, "highest_plasma_frequency_eV": 4.46, "resistivity_times_mean_free_path_along_best_axis_1e-16_ohm_m2": 7.99, "resistivity_times_mean_free_path_along_worst_axis_1e-16_ohm_m2": 44.1}, "structure": {"cell": {"a": 6.771, "c": 3.305}, "sites": [["Ti", "3f", 0.2386, 0, 0], ["Ti", "3g", 0.5998, 0, 0.5], ["Si", "2c", "1/3", "2/3", 0], ["B", "1b", 0, 0, 0.5]], "relaxed_in": "r²SCAN", "starting_structure": "a measured one from the Crystallography Open Database"}, "ground_state": {"method": "r²SCAN", "program": "dft", "energy_above_hull_meV_per_atom": 0, "magnetic_order": "none"}, "notes_on_the_results": {"notes": ["The plasma frequency is 1.86 eV in the ab plane and 4.46 along c, with a root mean square of 2.99.", "The resistivity times λ is 44.1 × 10⁻¹⁶ Ω m² in the ab plane and 7.99 along c, with a harmonic mean of 17.6."]}, "run_times": {"this_property": ["r²SCAN single point with band energies, 2 runs (9 atoms, 432 k-points): 15 s (bands at 64 k-points) and 22 s (bands at 154 k-points) on 4 vCPUs (AMD EPYC).", "r²SCAN single point with band energies (9 atoms, 432 k-points, bands at 320 k-points): 10 s on 16 vCPUs (AMD EPYC).", "BoltzTraP2, band interpolation and Boltzmann transport, 2 runs (9 atoms, 7 bands): 4 s (64 irreducible k-points) and 4 s (154 irreducible k-points) on 4 vCPUs (Intel Xeon).", "Together these used 5.7 vCPU-minutes."]}}